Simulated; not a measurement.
{"formula": "HfO2", "space_group": "P4_2/nmc", "property": "a dopant's or impurity's charge states, levels and formation energy", "of": {"defect": "Gd on Hf's site"}, "series": ["Guests on Hf's site in HfO2 (P4_2/nmc)", "Gd on Hf's site in different crystals"], "results": {"r²SCAN": {"method": {"name": "r²SCAN supercell at one k-point, searched from several starting structures in PBEsol, corrected for its size, and set against HSE06's band edges, with the energies of the states that are stable or nearly so from a larger supercell of 144 atoms, with the 4f electrons of Gd held in the core, as many as Gd³⁺ has", "program": "VASP 6.6.1 for the supercells and the alignment of the band edges, and our DFT code for the host's permittivities, gap in HSE06 and competing phases, with our own scripts for the search, the relaxations and the size correction", "known_error": "As it's run here, 23 levels of single acceptors were 0.20 eV from measured ones on average, or 48% of their mean depth, and mostly too deep. It gave no value for 1 more, which may be the harder ones. The tests of the method as it's run here weren't blind: the calculation, and our rules for which values count, were refined after results on those cases had been seen, though nothing was fitted to them. With earlier builds and no larger supercell, a blind test missed our pass mark on 15 acceptors, whose depths were 0.20 eV from measured ones on average (75% of the mean depth), and mostly too large. Any level at which the 4f shell of Gd gains or loses an electron is missing, and so is any charge that needs one. Formation energies were checked only for 8 interstitial 3d metals in Si, and were 0.43 eV (16%) from measured ones on average, and mostly too low.", "formation_energies": "They are VASP's, all raised by 0.17 eV, which is our DFT code's difference from it on single points at a charge of −1, each with its own elements. That is because VASP's PAW files here are lighter."}, "values": {"host_band_gap_in_HSE06_eV": 6.37, "stable_charges": [1, -1], "transition_levels": [{"charges": "+1/-1", "rests_on": "a bond between the host's own O atoms, which the guest hardly binds or doesn't bind, in the structure that was found", "above_valence_band_eV": 1.33, "below_conduction_band_eV": 5.03}], "formation_energy_with_fermi_level_at_valence_band_top_eV": {"+1": 0.47, "-1": 3.14}, "formation_energy_with_fermi_level_in_mid_gap_eV": -0.04, "growth_for_these_energies": {"favours_the_defect": "most", "chemical_potentials_from_elements_at_0_K_eV": {"Gd": -8.34, "Hf": -9.07}, "in_equilibrium_with": ["O₂ gas at 1000 K and 1 bar", "solid Gd₂Hf₄O₁₁ (structure from our own calculations)"]}, "further_charges_may_be_stable": true}, "bader_charges": {"method": "Bader's partition of r²SCAN's density in our DFT code, on VASP's structures and spins, in units of e. They are usually much smaller than formal charges.", "by_the_cell's_charge": {"+1": {"guest": 2.23, "atom_that_it_replaces": 2.74, "nearest_neighbours": [{"element": "O", "count": 8, "mean_charge": -1.31, "in_the_perfect_crystal": -1.37}]}, "−1": {"guest": 2.21, "atom_that_it_replaces": 2.74, "nearest_neighbours": [{"element": "O", "count": 8, "mean_charge": -1.39, "in_the_perfect_crystal": -1.37}]}}}, "second_code": {"method": "Our DFT code repeated the stable states in r²SCAN as single points on VASP's structures and spins, with its own PAW files and its own energies of the elements. It then searched each for a lower electronic state, with the spin free and the atoms held. The structures, the band edges, any change in a larger supercell and any hydrogen-like estimate are taken from the first calculation, so those aren't checked.", "levels_above_valence_band": {"(+1/−1)": {"VASP_eV": 1.33, "dft_eV": 1.34, "difference_as_percent_of_the_gap": 0.1}}, "formation_energy_from_the_elements_in_mid_gap": {"VASP_eV": 0.52, "dft_eV": 0.69, "difference_as_percent": 31.9}, "search_by_charge": {"+1": "It found no state more than 0.05 eV lower.", "−1": "It found no state more than 0.05 eV lower."}}}, "HSE06": {"method": {"name": "HSE06 supercell at one k-point, with the atoms relaxed from where r²SCAN left them after a search in PBEsol, and corrected for its size, with r²SCAN's changes of energy in a larger supercell of 144 atoms, with the 4f electrons of Gd held in the core, as many as Gd³⁺ has", "program": "Our DFT code, after the semilocal runs in VASP 6.6.1, with our own scripts for the search, the relaxations and the size correction", "known_error": "As it's run here, 22 levels of single acceptors were 0.12 eV from measured ones on average, or 29% of their mean depth. It gave no value for 2 more, which may be the harder ones. The tests of the method as it's run here weren't blind: the calculation, and our rules for which values count, were refined after results on those cases had been seen, though nothing was fitted to them. Any level at which the 4f shell of Gd gains or loses an electron is missing, and so is any charge that needs one."}, "values": {"host_band_gap_eV": 6.33, "stable_charges": [1, -1], "transition_levels": [{"charges": "+1/-1", "rests_on": "a bond between the host's own O atoms, which the guest hardly binds or doesn't bind, in the structure that was found", "above_valence_band_eV": 1.47, "below_conduction_band_eV": 4.86}], "further_charges_may_be_stable": true}}, "DD-RSH-CAM": {"method": {"name": "DD-RSH-CAM supercell at one k-point, with the atoms relaxed from where r²SCAN left them after a search in PBEsol, and corrected for its size, with r²SCAN's changes of energy in a larger supercell of 144 atoms, with the 4f electrons of Gd held in the core, as many as Gd³⁺ has", "program": "Our DFT code, after the semilocal runs in VASP 6.6.1, with our own scripts for the search, the relaxations and the size correction", "known_error": "As it's run here, 20 levels of single acceptors were 0.53 eV from measured ones on average, or 122% of their mean depth, and mostly too deep. We count that as a miss. It gave no value for 4 more, which may be the harder ones. The tests of the method as it's run here weren't blind: the calculation, and our rules for which values count, were refined after results on those cases had been seen, though nothing was fitted to them. Any level at which the 4f shell of Gd gains or loses an electron is missing, and so is any charge that needs one."}, "values": {"host_band_gap_eV": 7.35, "stable_charges": [1, -1], "transition_levels": [{"charges": "+1/-1", "rests_on": "a bond between the host's own O atoms, which the guest hardly binds or doesn't bind, in the structure that was found", "above_valence_band_eV": 2.14, "below_conduction_band_eV": 5.21}], "further_charges_may_be_stable": true}}}, "formation_energy_from_the_elements_in_mid_gap": {"about": "The guest comes from its element at 0 K, and any atom that it replaces returns to its own, so no compound limits their chemical potentials. The Fermi level is in the middle of HSE06's gap, and each method has its own lowest charge there. The elements have r²SCAN's structures and magnetic orders in each method, but for weak moments and moves worth under 0.05 eV, and any change that r²SCAN found in a larger supercell is added in each. Unless it's noted otherwise, the r²SCAN and rev-vdW-DF2 values are VASP's, shifted by our DFT code's difference from it on single points in r²SCAN. The HSE06 value comes from the same code and supercells as its levels, with no dispersion forces. The rev-vdW-DF2 value comes from single points in VASP on r²SCAN's structures and spins, at each charge within 0.5 eV of the lowest in r²SCAN. HSE06's and rev-vdW-DF2's formation energies haven't been checked against measurements. HSE06's value rests on elemental Hf, and a hybrid is poorly suited to a metal with partly filled d bands. The 4f electrons of Gd are held in the core, in the metal too, which may move all these values alike by some tenths of an eV.", "r²SCAN": {"program": "VASP, shifted towards our DFT code", "charge": -1, "energy_eV": 0.69}, "HSE06": {"program": "our DFT code", "charge": -1, "energy_eV": 0.8, "by_charge_with_fermi_level_at_valence_band_top_eV": {"+1": 1.02, "−1": 3.97}}, "rev-vdW-DF2": {"program": "VASP, shifted towards our DFT code", "charge": -1, "energy_eV": 0.64}, "agreement": {"on_the_sign": "they agree", "spread_eV": 0.16, "spread_as_percent_of_the_mean_size": 23}}, "explaining_quantities": {"about": "These are for the first supercell, and the charges that came out stable, except those whose energy is only an estimate. Each functional relaxes from the last one's structure, and stops once it's predicted to gain under 8 meV more (16 in r²SCAN, after its first step), so distances may be a few hundredths of an Å off its own minimum, or still the last one's. One k-point can split bonds that should be equal, by as much as 6% for a soft centre in a narrow gap, and so a splitting of that size doesn't show a real distortion. A guest's move off its site may be false too. Orbitals are Kohn–Sham ones at the supercell's one k-point, which misses the band edges, and count from that functional's own valence-band top with no correction for the cell's charge, so they aren't transition levels. The nearest atoms needn't all be bonded.", "host_band_edges_on_r²SCAN's_structure_with_the_mean_potentials_aligned": {"r²SCAN": {"valence_band_top_eV": 0.0, "conduction_band_bottom_eV": 5.25}, "HSE06": {"valence_band_top_eV": -0.68, "conduction_band_bottom_eV": 5.68}}, "host_static_permittivity_in_r²SCAN_principal_values": [16.7, 175.3, 175.3], "r²SCAN": {"moments_and_shares": "within VASP's atomic spheres", "nearest_atoms_of_the_replaced_atom_Å": {"O": [2.05, 2.05, 2.05, 2.05, 2.39, 2.39, 2.39, 2.39]}, "by_charge": {"+1": {"nearest_atoms_Å": {"O": [2.26, 2.27, 2.3, 2.4, 2.41, 2.43, 2.52]}, "guest_off_its_site_Å": 0.11, "largest_move_of_a_host_atom_Å": 1.16, "the_cell's_moment_μB": 0, "highest_filled_orbital": {"eV": -0.01, "percent_on_the_guest": 0}, "lowest_empty_orbital": {"eV": 4.17, "percent_on_the_guest": 4}}, "-1": {"no_atom_moved_in_this_functional": true, "nearest_atoms_Å": {"O": [2.25, 2.25, 2.44, 2.44, 2.43, 2.44]}, "guest_off_its_site_Å": 0.0, "largest_move_of_a_host_atom_Å": 0.2, "the_cell's_moment_μB": 0, "highest_filled_orbital": {"eV": -0.06, "percent_on_the_guest": 0}, "lowest_empty_orbital": {"eV": 5.44, "percent_on_the_guest": 1}}}}, "HSE06": {"moments_and_shares": "Hirshfeld's and Voronoi's, in our DFT code", "nearest_atoms_of_the_replaced_atom_Å": {"O": [2.06, 2.06, 2.06, 2.07, 2.38, 2.38, 2.38, 2.38]}, "by_charge": {"+1": {"nearest_atoms_Å": {"O": [2.27, 2.27, 2.31, 2.4, 2.41, 2.42, 2.5]}, "guest_off_its_site_Å": 0.1, "largest_move_of_a_host_atom_Å": 1.2, "the_cell's_moment_μB": 0, "highest_filled_orbital": {"eV": 0.0, "percent_on_the_guest": 0}, "lowest_empty_orbital": {"eV": 6.04, "percent_on_the_guest": 3}}, "-1": {"nearest_atoms_Å": {"O": [2.26, 2.26, 2.27, 2.27, 2.43, 2.43, 2.43, 2.43]}, "guest_off_its_site_Å": 0.01, "largest_move_of_a_host_atom_Å": 0.2, "the_cell's_moment_μB": 0, "highest_filled_orbital": {"eV": -0.01, "percent_on_the_guest": 0}, "lowest_empty_orbital": {"eV": 6.62, "percent_on_the_guest": 1}}}}, "DD-RSH-CAM": {"moments_and_shares": "Hirshfeld's and Voronoi's, in our DFT code", "nearest_atoms_of_the_replaced_atom_Å": {"O": [2.06, 2.06, 2.06, 2.06, 2.38, 2.38, 2.38, 2.39]}, "by_charge": {"+1": {"nearest_atoms_Å": {"O": [2.25, 2.27, 2.27, 2.31, 2.4, 2.41, 2.43, 2.5]}, "guest_off_its_site_Å": 0.11, "largest_move_of_a_host_atom_Å": 1.2, "the_cell's_moment_μB": 0, "highest_filled_orbital": {"eV": -0.03, "percent_on_the_guest": 0}, "lowest_empty_orbital": {"eV": 7.18, "percent_on_the_guest": 4}}, "-1": {"nearest_atoms_Å": {"O": [2.27, 2.27, 2.27, 2.27, 2.43, 2.43, 2.44, 2.44]}, "guest_off_its_site_Å": 0.0, "largest_move_of_a_host_atom_Å": 0.21, "the_cell's_moment_μB": 0, "highest_filled_orbital": {"eV": -0.05, "percent_on_the_guest": 0}, "lowest_empty_orbital": {"eV": 7.63, "percent_on_the_guest": 2}}}}}, "structure": {"host": {"relaxed_in": "r²SCAN", "relaxed_by": "our DFT code", "origin_choice": 2, "cell": {"a": 3.576, "c": 5.202}, "sites": [["Hf", "2a", 0.75, 0.25, 0.75], ["O", "4d", 0.25, 0.25, 0.0538]], "starting_structure": "a calculated one from the Materials Project"}, "defect_in_r²SCAN": {"supercell_vectors_Å": [[3.576, 7.153, -5.202], [3.576, 7.153, 5.202], [7.153, -3.576, -5.202]], "the_16_nearest_atoms_from_the_guest_by_charge_Å": {"+1": [["O", -0.11, 1.92, 1.15], ["O", 1.92, 0.05, -1.18], ["O", -0.12, -1.95, 1.15], ["O", -2.03, -0.12, -1.06], ["O", 1.84, -0.06, 1.54], ["O", -0.05, -1.82, -1.58], ["O", -0.04, 1.87, -1.55], ["O", -1.99, 0.05, 1.55], ["O", -2.05, -0.01, -2.53], ["Hf", 1.73, -1.61, -2.59], ["Hf", 1.65, 1.7, 2.62], ["Hf", -0.06, -3.54, -0.08], ["Hf", 3.54, -0.09, 0.05], ["Hf", -0.04, 3.59, -0.01], ["Hf", -1.8, -1.75, 2.63], ["Hf", 1.79, -1.9, 2.56]], "-1": [["O", 0.0, 1.93, 1.14], ["O", -1.93, 0.0, -1.14], ["O", 0.0, -1.93, 1.14], ["O", 1.93, 0.0, -1.14], ["O", 1.84, -0.01, 1.59], ["O", 0.01, 1.84, -1.59], ["O", 0.0, -1.84, -1.59], ["O", -1.84, 0.0, 1.59], ["Hf", 0.02, 3.57, -0.03], ["Hf", -3.57, 0.01, 0.04], ["Hf", -0.01, -3.57, -0.03], ["Hf", 3.58, -0.01, 0.04], ["Hf", 1.79, -1.75, -2.62], ["Hf", -1.79, 1.75, -2.62], ["Hf", 1.76, 1.79, 2.62], ["Hf", -1.75, -1.79, 2.63]]}}}, "notes": {"on all the methods": ["Charges from +1 to −1 were calculated, in a supercell of 60 atoms whose images lie 9.5 Å apart. There, at one mean-value k-point, away from Γ, VASP relaxed 57 defect structures with PBEsol, and then, with r²SCAN, the best at each charge that the defect held. A relaxation stops, often at its first step in the second functional, once it is predicted to gain under 4 meV more in the first or 8 meV in the second (16 after its first step), and that gain is counted. One that runs out of steps may have up to 50 meV left. The size correction (after Kumagai and Oba) uses a static permittivity of 17 to 175 by axis. Of the structures in PBEsol, 28 began from random distortions, at charges of +1, 0 and −1, and 19 of these came to no usable end. Where PBEsol left other forms near the best there, the lowest few were relaxed in r²SCAN too. Next, two in PBEsol began from the best structure of a nearby charge. Last, at +1, ten in PBEsol began with two of the host's O atoms joined, which led to a lower state at a charge of +1. That stage, with its finds carried to nearby charges, lowered the first supercell's own state by 0.73 eV at +1.", "The 4f electrons of Gd are held in the core, so any band edge, level or trapping that they would bring is left out.", "The search didn't go past a charge of +1, at which two O are bonded to each other. Such a state can often take a further hole, so a higher charge may be stable.", "This Gd has no valence electron left to give once the defect's charge is −1, so at +1 the further holes are on the host's atoms.", "Only the nearest neighbours are listed, so longer bonds may be left out.", "Every value leaves out spin–orbit coupling, which in r²SCAN hardly changes the host's gap.", "The host was relaxed with its symmetry kept. On a coarser k-mesh that both codes took, VASP's gap with the supercell's PAW files differs from our DFT code's in HSE06 by −0.059 eV (−0.9%), and in DD-RSH-CAM by −0.156 eV (−2.1%). The conduction-band bottom is set by our DFT code's gap, so depths below it from VASP's cells would change by as much against VASP's own.", "DD-RSH-CAM's share of exact exchange comes from the electronic permittivity in r²SCAN, and wasn't made self-consistent. Fitted to the screening in the random-phase approximation on r²SCAN's bands, its inverse range is 1.53 Å⁻¹.", "The search can still miss a lower structure. In 91 settled defects of a random sample, twelve further random starting structures at each charge that they held lowered the least energy at some Fermi level by over 0.1 eV in 11, in r²SCAN's first supercell. The median of those falls was 0.4 eV (17% of the gap), and the largest 1.9 eV. Counting unstable charges too, 27 of 424 states fell by over 0.1 eV. This record's values include no such further random structures.", "To scale any error here, 0.1 eV is 1.6% of this crystal's gap in HSE06. The tests and other runs of ours that the methods' notes cite mostly used earlier builds of the programs."], "on r²SCAN": ["Aligned by the mean electrostatic potential, HSE06's valence-band top lies 0.68 eV below r²SCAN's, and its conduction-band bottom 0.43 eV above r²SCAN's, whose gap is 5.25 eV with the supercell's settings. Unless it is said below, a deep level stays put while those edges move, so its depth changes by that edge's shift.", "With r²SCAN, VASP also relaxed the states that are stable or nearly so in a larger supercell, of 144 atoms whose images lie 12.6 Å apart, and corrected them likewise. That changed their energies by −0.06 eV at +1, −0.05 eV at 0, 0.00 eV at 0 with the hole trapped and +0.04 eV at −1. The results include those changes, while the structures and the relaxation that follows a capture are the first cell's. Any other charge takes the change of the nearest one that was repeated without a trapped carrier. Counting from the valence-band top, the first cell alone gave (+1/−1) at 1.28 eV.", "The level (+1/−1) takes more than one electron at once (negative U), and there the charge 0 lies 0.35 eV higher with its hole self-trapped (and its self-interaction taken out).", "The following capture's numbers are only for information, and aren't settled, since one of its two states is never stable. At a charge of 0 the defect can capture an electron from the conduction-band bottom, which frees 5.38 eV. The atoms then move, by 4.8 amu^½ Å in mass-weighted distance, and give 1.48 eV to phonons, so the emission peaks at 3.90 eV. Of that relaxation, 0.44 eV is the correction for the cell's size, mostly for the ions' polarisation beyond it. The motion and its forces are only those within the cell. By the forces that set off that motion, the phonons' mean energy is 49 meV, and so the Huang–Rhys factor is 30. That makes the band 0.64 eV wide at half its height in the cold, and 0.74 eV at 300 K. The two states' parabolas cross 2.6 eV up, which is the classical barrier to capture without light. Any error in HSE06's gap passes into these energies. This capture is at the level (0/−1), 0.98 eV above the valence-band top and 5.38 eV below the conduction-band bottom. That isn't among the levels above, since the state at a charge of 0 misses being stable by 0.35 eV where it comes nearest. In that state the hole traps itself. 56% of its orbital is on one O, with 20% on another O nearby. The first O's 4 bonds to Hf, of 2.05 to 2.53 Å, lengthen by between 0.06 and 0.25 Å. Farther out, one O at 2.58 Å moves most, by 0.36 Å.", "With the Fermi level at the valence-band top, the formation energy is 2.16 eV at a charge of 0. By these runs that charge is never stable.", "O₂ is taken as no richer than at 1000 K and 1 bar, and all else is at 0 K. With the Fermi level less than 3.23 eV below the conduction-band bottom its energy is below zero, so it would form until it had pushed the Fermi level back.", "HSE06 often makes so wide a gap too narrow, by a few tenths of an eV or, in the widest, by over 2 eV, so levels may lie further from one edge or both than is given, and one just inside the true gap may be missed. The edges' error also passes into the formation energies of charged states, and of those with a shallow or localised carrier.", "At a charge of +1, some of the holes are in a bond between the host's own O atoms. In r²SCAN the lowest such bond that we found in the perfect crystal, calculated likewise, has its own level (+2/0) 1.29 eV above the valence-band top. The defect's state in r²SCAN lies only 0.08 eV lower than it would with such holes in such bonds far away, so the level (+1/−1) is nearly the host's own.", "The chemical potentials rest on energies at 0 K in r²SCAN, by our DFT code, of the elements, the host and any competing phases, each relaxed within its symmetry and searched for lower magnetic states in small cells. Those phases were picked from lists of known and predicted crystals by earlier calculations and learned potentials' estimates, so one may have been missed. Unmeasured cells that seem to be only the host with a little of the guest weren't counted.", "The potentials depend on a compound of which our lists have no measured structure. If it isn't really so stable, the defect would usually cost less.", "In our DFT code's runs too the 4f electrons of Gd were held in the core, which can put a potential that is counted from the metal some tenths of an eV off.", "Between the charges +1 and −1 this Gd's Bader charge changes by only 0.02 e, so the carriers that make that difference probably lie mostly on the host's atoms."], "on HSE06": ["Our DFT code then relaxed the perfect cell and four of the defect's structures in HSE06, on the same lattice. The perfect cell's atoms moved by up to 0.02 Å, which gained 0.04 eV, and the defect's structures were given the same moves beforehand. The valence-band top and the gap of 6.33 eV are HSE06's by our DFT code for the crystal's own cell, whose atoms were relaxed likewise, but on a k-mesh and with its symmetry kept. That narrowed the gap by 0.03 eV.", "At each structure's end our DFT code searched for a lower electronic state, with the net spin free. The atoms were held in that search, so it can miss a state that is lower only once they have moved. For the states that count it found none more than 0.03 eV lower.", "With r²SCAN, VASP also relaxed the states that are stable or nearly so in a larger supercell, of 144 atoms whose images lie 12.6 Å apart, and corrected them likewise. That changed their energies by −0.06 eV at +1, 0.00 eV at 0 and +0.04 eV at −1. HSE06 wasn't run in that cell, and its energies at those charges are given the same changes. Any other charge takes the change of the nearest one that was repeated without a trapped carrier. Where its own hole is spread and not trapped, that state takes the change of the one without it.", "As the Fermi level rises through the gap, the defect's charge goes from +1 to −1. (+1/−1) lies 1.47 eV above the valence-band top and 4.86 eV below the conduction-band bottom. It takes more than one electron at once (negative U), and there the charge 0 lies 0.77 eV higher.", "Counting from the valence-band top, the study from r²SCAN's energies, in HSE06's gap of 6.37 eV on r²SCAN's structure, has (+1/−1) at 1.33 eV.", "At a charge of −1, it has 8 O at 2.26 to 2.43 Å, where Hf had 8 O at 2.07 to 2.38 Å.", "The defect's own relaxation in HSE06 gained 0.05 eV at +1, 0.02 eV at 0 and 0.01 eV at −1.", "HSE06 often makes so wide a gap too narrow, by a few tenths of an eV or, in the widest, by over 2 eV, so levels may lie further from one edge or both than is given, and one just inside the true gap may be missed.", "At a charge of +1, some of the holes are in a bond between the host's own O atoms. In HSE06 the lowest such bond that we found in the perfect crystal, calculated likewise, has its own level (+2/0) 1.45 eV above the valence-band top. The defect's state in HSE06 lies only 0.06 eV lower than it would with such holes in such bonds far away, so the level (+1/−1) is nearly the host's own."], "on DD-RSH-CAM": ["Our DFT code then relaxed the perfect cell and four of the defect's structures in DD-RSH-CAM, on the same lattice. The perfect cell's atoms moved by up to 0.02 Å, which gained 0.02 eV, and the defect's structures were given the same moves beforehand. The valence-band top and the gap of 7.35 eV are DD-RSH-CAM's by our DFT code for the crystal's own cell, whose atoms were relaxed likewise, but on a k-mesh and with its symmetry kept. That narrowed the gap by 0.01 eV. DD-RSH-CAM's share of exact exchange falls from 100% at short range to 21% at long range, which is the inverse of the crystal's electronic permittivity, and is half way between at 0.3 Å. Where a band edge is made of d levels whose shell isn't full, DD-RSH-CAM's gap can be far too wide: by 1 to 3 eV in the monoxides from MnO to NiO (Liu et al., 2020, J. Phys.: Condens. Matter 32, 015502). In our tests it is 0.7 eV too wide in TiO₂, whose shell is empty, and in LiCoO₂, whose cobalt has no moment, it is 6.5 eV where HSE06 gives 4.2.", "At each structure's end our DFT code searched for a lower electronic state, with the net spin free. The atoms were held in that search, so it can miss a state that is lower only once they have moved. For the states that count it found none more than 0.03 eV lower.", "With r²SCAN, VASP also relaxed the states that are stable or nearly so in a larger supercell, of 144 atoms whose images lie 12.6 Å apart, and corrected them likewise. That changed their energies by −0.06 eV at +1, 0.00 eV at 0 and +0.04 eV at −1. DD-RSH-CAM wasn't run in that cell, and its energies at those charges are given the same changes. Any other charge takes the change of the nearest one that was repeated without a trapped carrier. Where its own hole is spread and not trapped, that state takes the change of the one without it.", "As the Fermi level rises through the gap, the defect's charge goes from +1 to −1. (+1/−1) lies 2.14 eV above the valence-band top and 5.21 eV below the conduction-band bottom. It takes more than one electron at once (negative U), and there the charge 0 lies 0.68 eV higher.", "Counting from the valence-band top, the study from r²SCAN's energies, in HSE06's gap of 6.4 eV, has (+1/−1) at 1.33 eV. That puts (+1/−1) 5.03 eV below HSE06's conduction-band bottom.", "At a charge of −1, it has 8 O at 2.27 to 2.44 Å, where Hf had 8 O at 2.07 to 2.38 Å. At a charge of +1, it has 8 O at 2.25 to 2.50 Å, where Hf had 8 O at 2.07 to 2.38 Å, and one O atom has moved 1.2 Å towards the defect's site, and two O have formed a bond of 1.41 Å.", "The defect's own relaxation in DD-RSH-CAM gained 0.07 eV at +1, 0.03 eV at 0 and 0.01 eV at −1.", "At a charge of +1, some of the holes are in a bond between the host's own O atoms. In DD-RSH-CAM the lowest such bond that we found in the perfect crystal, calculated likewise, has its own level (+2/0) 2.11 eV above the valence-band top. The defect's state in DD-RSH-CAM lies only 0.05 eV lower than it would with such holes in such bonds far away, so the level (+1/−1) is nearly the host's own."]}, "run_times": ["HSE06 single point, with a search for lower states, in our DFT code (60 atoms): 285 s on 8 vCPUs (AMD EPYC).", "HSE06 relaxation, with a search for lower states, in our DFT code, 5 runs (60 atoms): 189 to 767 s each on 8 vCPUs (AMD EPYC, Intel Xeon).", "HSE06 band edges of the host in our DFT code (6 atoms): 10 s on 16 vCPUs (AMD EPYC).", "HSE06 relaxation of the host's own cell in our DFT code (6 atoms): 26 s on 8 vCPUs (Intel Xeon).", "HSE06 band edges of the host in our DFT code (6 atoms): 33 s on 8 vCPUs (Intel Xeon).", "DD-RSH-CAM single point, with a search for lower states, in our DFT code (60 atoms): 470 s on 8 vCPUs (AMD EPYC).", "DD-RSH-CAM relaxation, with a search for lower states, in our DFT code, 5 runs (60 atoms): 292 to 1,768 s each on 8 vCPUs (AMD EPYC, Intel Xeon).", "DD-RSH-CAM band edges of the host in our DFT code (6 atoms): 11 s on 16 vCPUs (AMD EPYC).", "DD-RSH-CAM relaxation of the host's own cell in our DFT code (6 atoms): 35 s on 8 vCPUs (AMD EPYC).", "DD-RSH-CAM band edges of the host in our DFT code (6 atoms): 24 s on 8 vCPUs (AMD EPYC).", "HSE06 single point of a reference in our DFT code, 2 runs (2 atoms): 27 to 61 s each on 8 vCPUs (AMD EPYC).", "r²SCAN single point, with a search for lower states, in our DFT code, 3 runs (60 atoms): 50 to 56 s each on 8 vCPUs (AMD EPYC, Intel Xeon).", "r²SCAN single point of a reference in our DFT code, 2 runs (2 atoms): 6 to 7 s each on 8 vCPUs (AMD EPYC)."]}